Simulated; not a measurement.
{"compound": "Fe(C10H16NO2)(hmds)", "formula": "C16H34FeN2O2Si2", "g_per_mol": 398.5, "ligands_with_charges_guessed_from_their_bond_lengths": {"C10H16NO2": "CC([O-])=CC(C)=NCC1CCCO1, bound by 1 N and 2 O", "hmds": "C[Si](C)(C)[N-][Si](C)(C)C, bound by 1 N"}, "crystal": "The start is a measured structure (at 120 K, Lake and Shaver, 2016, doi:10.1039/c6dt01208f; COD 7039214). As it's used here, it's in P2_1/c and is made of molecules, with 4 C16H34FeN2O2Si2 in a primitive cell.", "method": "Plane-wave PAW DFT in VASP 6.6.1, at 520 eV, without spin–orbit coupling. rev-vdW-DF2 relaxed the crystal, with its cell and in its starting symmetry unless a mode at Γ proved clearly unstable, and the free molecule. r²SCAN-D4, r²SCAN+rVV10 and, in all but the dearest crystals, PBE0-D4 are single points on those structures. The compound is taken to stay this crystal and to evaporate whole: melting, other crystal forms, the loss of a ligand and decomposition weren't calculated, so a value doesn't show that it can be sublimed. Each molecule is in a cube that keeps it over 9 Å from its images, with a dipole correction. The crystal's k-mesh is 2×2×1 for its energies, in a primitive cell of 9.4×12.0×18.7 Å, and repeats over at least 10.5 Å for its relaxation. PBE0's exact exchange is cut off at 7 Å in both phases. No larger or smaller molecule was tried in the vapour. Its vibrations weren't calculated, so it has no vapour pressure, and the crystal's stability is untested.", "known_errors": ["In a check against measurements, rev-vdW-DF2 met our marks for enthalpies and temperatures, but missed our mark for changes between like compounds. They're mostly halides, carbonyls, cyclopentadienyls and β-diketonates, with no amide or alkoxide. Some vibrations, single points and gases' shapes were redone after its first scores.", "On 69 measured crystals the enthalpy's mean error was 13% in rev-vdW-DF2, 13% in r²SCAN-D4, 19% in r²SCAN+rVV10 and 11% in PBE0-D4, with biases of +8%, +3%, +17% and +3%. Part of that is the measurements', as two of one compound differ by 13% on average, in the 39 that have several. In rev-vdW-DF2 the change between 92 like pairs was off by 14 kJ/mol (81% of its mean size), with the right sign in 40 of the 53 changes of 10 kJ/mol or more.", "On 29, the kelvins at which a measured pressure is reached were off by 8%, 12%, 8% and 12%, in that order of methods, and the pressures by a mean 1.0, 1.6, 1.0 and 1.7 powers of ten. For the 16 metal-organics, hypothetical packings included, log10 of the calculated pressure over the measured one averaged +1.2, +1.9, +0.1 and +2.4, and 9 M(acac)3's entropies of sublimation were 12 to 20% too high, which r²SCAN+rVV10's high enthalpies offset.", "Hypothetical packings were off by 24% in 25 enthalpies and 15% in 6 temperatures, in rev-vdW-DF2. The worst temperature, ZrBr4's, was off by -44%.", "A second DFT program, our DFT code, repeated 44 early crystals' static energies on the same structures. It differed by a mean 1.5% in r²SCAN+rVV10, but was always lower in rev-vdW-DF2: by 4 to 7% for compounds with carbon, and by up to 18% for halides.", "In small crystals, 680 eV (six tested) or finer grids (five) moved the static energies by 0.6% at most. Another 3 Å on the least vacuum and the mesh's least repeat (eleven) moved them by up to 0.3%, or 2% in SbI3. A larger cell for the vibrations moved six crystals' entropies by up to 1.6%, and their lowest optical modes by up to 7%, but in 39 whose first cell had forces of over 0.04 eV/Å it moved the entropy by up to 6%, and in 17 of those a low mode by 10 to 58%. ", "For a random 30 early molecules of over 35 atoms, a longer search of the gas's shapes, from another seed, gained at most 0.6 kJ/mol (0.3% of the static energy). "], "spin": {"net_unpaired_electrons": "4", "about": "The lowest that was found in r²SCAN, for the molecule in its starting shape. It's held in both phases, with the crystal's molecules parallel.", "others_in_kJ_per_mol_above_it": {"2": 100, "0": 260}}, "sublimation": [{"change": "Fe(C10H16NO2)(hmds), crystal → Fe(C10H16NO2)(hmds), gas", "static_energy_kJ_per_mol": {"rev-vdW-DF2": 145.2, "r²SCAN-D4": 132.0, "r²SCAN+rVV10": 147.5, "PBE0-D4": 128.4, "range": "19.1 kJ/mol, 14% of their mean size"}, "enthalpy_at_298_K_kJ_per_mol_guessed_as_2RT_less": {"rev-vdW-DF2": 140.3, "r²SCAN-D4": 127.0, "r²SCAN+rVV10": 142.6, "PBE0-D4": 123.5, "range": "19.1 kJ/mol, 14% of their mean size"}}], "parts_of_the_first_static_energy_kJ_per_mol": {"parting_the_rigid_molecules_in_rev-vdW-DF2": 153.2, "their_relaxing_in_the_gas_in_rev-vdW-DF2": -8.0, "the_D4_term_of_r²SCAN-D4": 85.3, "the_D4_term_of_PBE0-D4": 137.5}, "in_rev-vdW-DF2": {"mean_bonds_Å": {"measured": {"Fe–O": 2.052, "Fe–N": 2.002}, "relaxed_crystal": {"Fe–O": 2.06, "Fe–N": 1.96}, "gas": {"Fe–O": 2.064, "Fe–N": 1.958}}, "crystal": {"density_g_per_cm3": 1.258, "short_contacts_between_molecules_Å": {"C···H": 2.67, "O···H": 2.46, "H···H": 2.2, "Fe···C": 4.0}, "space_group": "P2_1/c", "hall_symbol": "-P 2ybc", "cell_Å_and_degrees": [12.007, 9.357, 18.73, 90.0, 90.26, 90.0], "fractional_sites": "Fe 0.6459 0.8897 0.1165; Si 0.8847 0.9318 0.1826; Si 0.8471 0.7256 0.0569; O 0.5582 0.7153 0.1246; O 0.6331 0.0564 0.0362; N 0.5199 0.0084 0.1537; N 0.8033 0.8571 0.1157; C 0.4039 0.8113 0.1891; C 0.4657 0.6995 0.1602; C 0.4261 0.9602 0.1821; C 0.4240 0.5480 0.1660; C 0.3363 0.0608 0.2077; C 0.5323 0.1587 0.1344; C 0.7193 0.1163 0.9908; C 0.7237 0.2734 0.0116; C 0.6013 0.3094 0.0281; C 0.5512 0.1678 0.0539; C 0.8588 0.8445 0.2720; C 0.8548 0.1290 0.1917; C 0.0399 0.9168 0.1662; C 0.8869 0.5575 0.1067; C 0.9704 0.7837 0.0016; C 0.7352 0.6799 0.9893; H 0.3265 0.7825 0.2158; H 0.3972 0.5090 0.1130; H 0.3537 0.5387 0.2030; H 0.4917 0.4773 0.1844; H 0.3703 0.1488 0.2402; H 0.2752 0.0029 0.2402; H 0.2904 0.1091 0.1625; H 0.6053 0.2047 0.1623; H 0.4596 0.2250 0.1482; H 0.6944 0.1021 0.9344; H 0.7959 0.0563 0.0025; H 0.7579 0.3406 0.9687; H 0.7762 0.2874 0.0594; H 0.5567 0.3459 0.9801; H 0.5943 0.3937 0.0690; H 0.4738 0.1400 0.0251; H 0.7706 0.8526 0.2875; H 0.9096 0.8950 0.3144; H 0.8806 0.7300 0.2707; H 0.8822 0.1880 0.1439; H 0.8995 0.1745 0.2380; H 0.7652 0.1497 0.1992; H 0.0679 0.8060 0.1572; H 0.0842 0.9567 0.2140; H 0.0666 0.9819 0.1203; H 0.9517 0.5800 0.1472; H 0.8142 0.5125 0.1348; H 0.9197 0.4749 0.0705; H 0.9598 0.8940 0.9820; H 0.9784 0.7138 0.9544; H 0.0493 0.7791 0.0316; H 0.6593 0.6364 0.0140; H 0.7686 0.5999 0.9516; H 0.7120 0.7749 0.9575"}, "gas": {"Fe(C10H16NO2)(hmds)": {"search": "The learned potential OrbMol-v2 relaxed 24 shaken starts, with any groups turned, and no other isomer tried. DFT relaxed the shape that it has in the crystal's start, and the potential's lowest. They ended within 0.3 kJ/mol.", "ligand_atoms_at_bonding_distance": "Fe has 2 N and 2 O", "dipole_D_in_r²SCAN": 6.18, "structure_Å": "Fe -0.330 -0.437 0.016; Si 2.132 1.280 0.616; Si 2.068 -0.503 -1.909; O -0.278 -2.306 0.493; O -1.750 0.655 -1.258; N -1.814 -0.071 1.313; N 1.326 0.317 -0.573; C -1.560 -2.140 2.506; C -0.686 -2.789 1.631; C -2.173 -0.876 2.308; C -0.166 -4.165 1.957; C -3.257 -0.475 3.285; C -2.577 1.121 0.976; C -1.348 1.716 -2.177; C -2.038 2.966 -1.652; C -3.361 2.403 -1.110; C -2.946 1.058 -0.511; C 2.732 0.221 2.060; C 0.965 2.587 1.327; C 3.624 2.208 -0.082; C 3.540 -1.552 -1.362; C 2.659 0.710 -3.232; C 0.825 -1.657 -2.740; H -1.844 -2.687 3.406; H -0.440 -4.863 1.150; H -0.555 -4.544 2.911; H 0.934 -4.142 2.000; H -3.089 0.538 3.684; H -3.290 -1.177 4.127; H -4.252 -0.482 2.810; H -1.962 2.025 1.153; H -3.507 1.232 1.558; H -1.697 1.445 -3.189; H -0.251 1.754 -2.154; H -2.185 3.724 -2.434; H -1.444 3.417 -0.842; H -4.080 2.253 -1.930; H -3.832 3.056 -0.359; H -3.695 0.264 -0.669; H 3.448 -0.544 1.718; H 1.885 -0.307 2.532; H 3.227 0.829 2.835; H 0.524 3.212 0.532; H 1.511 3.257 2.012; H 0.147 2.124 1.901; H 4.105 2.799 0.716; H 3.330 2.905 -0.883; H 4.386 1.527 -0.493; H 3.220 -2.301 -0.620; H 3.986 -2.089 -2.216; H 4.334 -0.941 -0.901; H 3.070 0.164 -4.098; H 3.444 1.384 -2.858; H 1.829 1.336 -3.600; H 0.473 -2.444 -2.054; H 1.299 -2.152 -3.605; H -0.059 -1.114 -3.114"}}}, "run_times": ["r²SCAN single point on a molecule, to choose its spin, in VASP, 3 runs (57 atoms): 116 to 230 s each on 16 vCPUs (AMD EPYC).", "rev-vdW-DF2 relaxation of a crystal and its cell in VASP (228 atoms): 3,564 s on 32 vCPUs (AMD EPYC).", "single points on a crystal, up to r²SCAN+rVV10, in VASP (228 atoms): 1,586 s on 32 vCPUs (AMD EPYC).", "single points on a crystal, up to PBE0, in VASP (228 atoms): 12,839 s on 32 vCPUs (Intel Xeon).", "rev-vdW-DF2 single point on a molecule in its crystal's shape, in VASP (57 atoms): 304 s on 16 vCPUs (Intel Xeon).", "a search of a molecule's shapes, with the learned potential OrbMol-v2 (57 atoms): 93 s on 8 vCPUs (Intel Xeon).", "rev-vdW-DF2 relaxation of a molecule in VASP, 2 runs (57 atoms): 2,244 to 2,598 s each on 16 vCPUs (AMD EPYC).", "single points on a molecule, up to r²SCAN+rVV10, in VASP (57 atoms): 1,298 s on 16 vCPUs (AMD EPYC).", "single points on a molecule, up to PBE0, in VASP (57 atoms): 1,047 s on 16 vCPUs (AMD EPYC)."]}